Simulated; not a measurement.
{"formula": "AgScSe2", "space_group": "P2_12_12_1", "property": "dielectric response", "method": {"name": "r²SCAN perturbation theory, at 0 K", "program": "dft"}, "notes": ["In our tests on crystals that have gaps under 1.5 eV and no Pb or Bi, the electronic permittivity was up to 40% off.", "The indices and the reflectance, at normal incidence, hold well below the gap and above the vibrations, and the polarisability is by Clausius and Mossotti's relation. A single permittivity is a mean over directions, and the single index and the reflectance follow from the mean electronic permittivity. The principal indices are listed lowest first, and the birefringence is their spread.", "Tensors have x along a and y in the plane of a and b, and a Born tensor is that of the atom at its site's listed position, with a row for each direction of the field. An element's sites are numbered in the structure's order.", "The listed frequencies are harmonic, at Γ and transverse, with each degenerate set given once. Stability away from Γ wasn't calculated.", "The static permittivity is for a cell that keeps its shape, so it leaves out any part from a piezoelectric strain.", "The remaining notes are on the crystal's structure and ground state.", "A real form can lie above another if it is made at high pressure or temperature. DFT can also misrank two forms, as r²SCAN puts rutile above anatase, and hcp Co above bcc.", "r²SCAN puts Cu's and Ag's filled d levels too high, so such a compound's gap is typically 0.6 to 1.1 eV too narrow, and can close."], "caution": "Some of these results are doubtful; see the notes after them.", "structure": {"cell": {"a": 3.988, "b": 6.775, "c": 13.224}, "sites": [["Ag", "4a", 0.0245, 0.2133, 0.3811], ["Sc", "4a", 0.2254, 0.7196, 0.3698], ["Se", "4a", 0.224, 0.5765, 0.7252], ["Se", "4a", 0.2303, 0.9709, 0.531]], "relaxed_in": "r²SCAN", "starting_structure": "a calculated one from the Materials Project"}, "values": {"static_permittivity": 21.6, "electronic_permittivity": 9.64, "ionic_permittivity": 12.0, "refractive_index": 3.1, "principal_refractive_indices": [3.039, 3.11, 3.164], "birefringence": 0.125, "reflectance_below_the_gap": 0.263, "electronic_polarisability_Å3_per_formula_unit": 15.8, "static_permittivity_tensor": [[23.3, 0, 0], [0, 19.0, 0], [0, 0, 22.6]], "electronic_permittivity_tensor": [[9.24, 0, 0], [0, 10.0, 0], [0, 0, 9.67]], "born_charges_e": [{"site": "Ag", "mean": 1.19, "tensor": [[0.94, -0.08, -0.03], [-0.07, 1.32, 0.06], [-0.11, -0.1, 1.31]]}, {"site": "Sc", "mean": 4.31, "tensor": [[4.72, 0.33, 0.06], [-0.04, 3.89, 0.31], [-0.14, 0.33, 4.32]]}, {"site": "Se1", "mean": -2.81, "tensor": [[-2.85, 0.14, -0.08], [0.15, -2.85, 1.21], [-0.17, 1.17, -2.72]]}, {"site": "Se2", "mean": -2.69, "tensor": [[-2.81, 0.03, -0.25], [-0.01, -2.36, -0.1], [-0.14, -0.1, -2.91]]}], "infrared_active_frequencies_cm-1": [28, 39, 41, 55, 55, 66, 69, 78, 87, 94, 94, 115, 117, 119, 128, 131, 141, 145, 151, 156, 165, 173, 175, 179, 181, 184, 184, 195, 200, 201, 251, 259, 264], "permittivity_that_each_adds": [0.03, 0.12, 0.0, 0.65, 0.01, 0.07, 0.03, 0.0, 0.13, 0.35, 0.01, 0.02, 0.0, 0.0, 0.27, 0.02, 0.0, 0.19, 0.25, 1.81, 0.1, 0.02, 0.95, 2.67, 0.0, 0.9, 0.99, 0.03, 0.07, 2.04, 0.11, 0.12, 0.01], "other_optical_frequencies_cm-1": [25, 48, 53, 72, 85, 126, 132, 156, 169, 181, 194, 249], "highest_polar_longitudinal_frequency_cm-1": 277}, "ground_state": {"method": "r²SCAN", "program": "dft", "energy_above_hull_meV_per_atom": 18, "magnetic_order": "none"}, "notes_on_the_results": {"notes": ["The k-mesh may be coarse for the vibrations. It wasn't refined further, since a small error in their forces would change the static permittivity by under 4%.", "The least direct gap is only 1.08 eV in r²SCAN, whose gaps are usually too narrow, so the electronic permittivity and the figures that grow with it may be too large. In our tests r²SCAN's ε∞ was 7% above measurement in GaAs, but 29% in Cu₂O, whose band edge has d states.", "Of the 12.0 that the ions add to the mean permittivity, 2.67 comes from the vibration at 179 cm⁻¹ (kinetic energy 57% Sc and 42% Se), 2.04 from that at 201 cm⁻¹ (70% Sc and 30% Se) and 1.81 from that at 156 cm⁻¹ (68% Se, 22% Sc and 11% Ag). The lowest vibration that adds 0.1 or more is at 39 cm⁻¹ (83% Ag and 14% Se), and adds 0.12. The polar vibrations' mean frequency, weighted by what each adds and taken over inverse squares, is 128 cm⁻¹. That leaves out those under 39 cm⁻¹, which together add only 0.03.", "The lowest optical vibration's kinetic energy is 83% Ag and 16% Se, and the highest one's 74% Sc and 25% Se.", "The remaining notes are on the crystal's structure and ground state.", "Another structure of this formula, one from the Materials Project in space group P-3m1, lies 18 meV per atom below the crystal."], "on_the_method": {"known_error": "In our tests against measurements, in r²SCAN, electronic permittivities over 5, in transition metals' compounds, were typically 16% too high (12 crystals), and static ones from 20 to 40 were 16% off (20, mostly measured at room temperature)."}}, "run_times": {"this_property": ["r²SCAN DFPT Γ-point phonons, permittivity and Born charges with their ground state (16 atoms, 64 k-points, further k-points of its own for the field's response): 4.2 min on 16 vCPUs (Intel Xeon)."]}}